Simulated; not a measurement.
{"title": "Selective deposition: SiH(NMe₂)₃ [tris(dimethylamino)silane] on a layer of the inhibitor aniline on bare Ru(0001)", "layer": {"each_molecule_binds_by": "aniline → C₆H₆N* + ½ H₂", "molecules_in_the_full_cell": 3, "molecules_per_nm2": 1.9, "note": "The layer is taken as given here, whether or not it would form and last at a process's temperature."}, "notation": "A star marks what is bound to the surface, and an inhibitor's group is written as its formula in square brackets.", "series": [{"series": "Selective deposition: SiH(NMe₂)₃ [tris(dimethylamino)silane] on a layer of aniline on each surface", "what_changes": "the surface"}, {"series": "Selective deposition: each precursor on a layer of aniline on bare Ru(0001)", "what_changes": "the precursor"}, {"series": "Selective deposition: SiH(NMe₂)₃ [tris(dimethylamino)silane] on a layer of each inhibitor on bare Ru(0001)", "what_changes": "the inhibitor"}], "method": {"slab": "The slab was cut from the bulk crystal, with 4 atomic layers. The lowest 2 are held at the bulk's places. Its pattern was then repeated in a wider cell. Learned potentials proposed the layer's packing. For this record DFT relaxed all but the 50 held atoms of the slab's 139 (Ru₁₀₀C₁₈H₁₈N₃), in a periodic cell of 13.49 by 13.49 Å at 120° (1.57 nm²) that is 27.5 Å high. Those atoms and that height are the full layer's.", "dft": "Plane-wave PAW DFT, with a cutoff of 510 eV (around which the plane waves fade out), a 2×2 mesh of k-points shifted from Γ by 0.5 and 0.5 of a step, Gaussian smearing of 0.2 eV and a dipole correction. Each gas is one molecule in a box, at the same cutoff. Structures were converged on r²SCAN+rVV10's own forces, to 0.05 eV/Å, or at worst 0.1, unless a doubt says otherwise, by our optimiser, in which a learned potential only chooses the next point. Each energy is then a single point with a search for lower electronic states, magnetic ones included. The values in optB88-vdW and rev-vdW-DF2 are such single points on r²SCAN+rVV10's structures, and not those methods' own minima or saddles.", "search": "The structures were proposed by the potential PET-MAD (PET-MAD-S 1.6, learned from r²SCAN without spin), with D3(BJ) added. For binding, the whole precursor was dropped on the layer from up to 32 starts, and the lowest were briefly annealed with the layer. A reaction's own start counts as bound too, unless the potential's way in to it has a hump that would hinder it. A lower start behind such a hump is noted, or listed as a reaction if it binds by over 1.8 eV. Each search's energies count from the lowest, in DFT, of a few forms of the layer alone, among them any lower one that it had itself made. These reactions were searched, unless a note says otherwise: the sort that is fastest on the clean face and up to two others, at the roomiest places that the layer leaves, and the likeliest of a few sorts of attack on the inhibitor. For each, the precursor was lowered into the layer from up to 32 starts, held with its bonds half made, and annealed. The lowest structures were climbed to saddles, or scanned along those bonds. Where the top was low, the precursor was also drawn back out by stages, to look for a higher point on its way in. DFT then converged the best path's top and its products, but didn't follow the path between them. A saddle has a negative curvature in DFT along the reacting bonds, and may have soft unstable motions besides. Where none was reached, the top is a structure that springs held, without the springs' energy, which can lie above or below the true saddle. Where the way in has a top too, the values are for the one whose free energy at 500 K is estimated to be higher, and each rate takes whichever is higher by its own method and temperature. A second learned potential also annealed some of the best structures, and its structure is used where DFT found that clearly lower. A lower pose or path, or another reaction altogether, may exist.", "states": "All of these are r²SCAN+rVV10's, unless a key names another method. An atom's number is its place in the cell, and a bonded neighbour is any atom within about 1.3 times the sum of the covalent radii, which at a saddle can be a mere contact. Energies count from the surface before the step, with any arriving gas far away. The dipole is the whole cell's, and is positive where its positive end is on top. The room above a site is the mean distance to the inhibitors' nearest heavy atom from points 1.5, 3 and 4.5 Å above it, each counted up to 6 Å. Positions are those of the precursor and the atoms that hold it, with the vacuum along +z.", "rates": "Rates are by transition-state theory, from each named method's energies on r²SCAN+rVV10's structures, with a value for each temperature. The spread is the range of the methods' logarithms. rev-vdW-DF2 and optB88-vdW are close kin, so their agreement shows little. Gases are ideal, with their translation, rigid rotation, symmetry number and spin. Estimated vibrations come from a rule of ours, which turns a gas's rigid motions into soft vibrations and is fitted to calculated ones, so their prefactors are only typical ones. On 919 calculated states, most of them outside that fit, it misses the free energy's thermal part by 12% on average (about 13-fold in a rate at 280 °C), and by far more with bulky ligands, so it's shifted to match a like calculated state where there is one. For a bulky precursor that is bonded or reacting on an insulator's layer, that shift instead comes from fits of ours to how tightly its structure is held, made on about 4,000 calculated states. With each face left out in turn, they miss those states' thermal part by 5% on average (about threefold in a rate at 250 °C). They're less sure in the most crowded states, and at a top that is no saddle. On a conductor's layer the same fits are used, and are less sure, since they were made on insulators. They're corrected there by half of their mean miss on the clean face, for that precursor or else for others. Every site is taken to cover 0.2 nm², to match the calculated one, to ignore its neighbours and to trap each molecule that strikes it while it's empty. Desorption follows from that by detailed balance. “At once” marks a constant over kT/h, about 10¹³ s⁻¹, where this theory fails and no spread is given. A reaction's rate is how fast an unreacted site is converted for good, if that were its only reaction. A product can fall back until its by-product leaves, or until a further step uses it up, which is assumed to take a second. Only the time that a site spends unreacted is counted, so a rate can exceed that step's. A reaction with no barrier, whose product lies below the bound molecule, is taken straight from the gas, with no wait as that molecule, so its rate is an upper limit. An H atom that splits off an arriving molecule on a metal is assumed not to return. The rate includes the wait for a molecule, so it can't exceed the collisions, and methods that all reach that limit may still differ on the barrier. Tunnelling, other conformers and a weakly bound molecule's free gliding are left out, so the spread isn't the whole error. These are single steps on an ideal face, and not rates of growth."}, "known_errors": ["This method's transition states missed our check against measurements: r²SCAN+rVV10 put 18 of 19, mostly of small molecules on silicon and metals, lower against the gas than experiments do, and was off by 0.38 eV on average (76% of their mean size, or 3.7 decades in a rate at 250 °C), and rev-vdW-DF2 by 0.30 eV (59%). A second check judged r²SCAN+rVV10's mean errors by pass marks that we fixed beforehand. Its measurements are mostly of small molecules, and its desorptions mostly of weakly bound ones, near 200 K. The 55 free-energy barriers to desorption from metals were 22% off, mostly too high, which passes, but is no better than guessing one value for all (rev-vdW-DF2 was 30% off, mostly too low, and misses). Without Au and Ag r²SCAN+rVV10's error is 32%, which would miss. The 31 on bare oxides and graphite were 18% off, which passes (rev-vdW-DF2 was 29% off, and misses). The 20 prefactors of desorption were 1.5 decades off, mostly too high, which only just passes, but is no better than guessing one value for all. The 16 free-energy barriers to a first reaction on metals were 26% off, mostly too low, which misses (rev-vdW-DF2 was 26% off, mostly too low, and misses). The 14 free-energy barriers to a layer's decomposition on metals were 51% off, mostly too high, which misses, and is no better than guessing one value for all (rev-vdW-DF2 was 50% off, and misses). The worst was four times too high, in a perfect layer that left its fragments no free site, and 3 more layers gave no value. The 10 chances that a precursor reacts at a collision were 4.2 decades off, too high in 8, which misses, and is no better than guessing one value for all (rev-vdW-DF2 was 4.0 decades off, too high in 8, and misses). About half of those references are our estimates from the dose that saturates a face, whereas the calculation is for its best site. The 12 chances that H₂ or CH₄ reacts at a collision with a metal were 1.6 decades off, too high in 12, which passes (rev-vdW-DF2 was 1.0 decades off, too high in 10, and passes). The 43 full layers' densities were 27% off, which misses. On metals the outcome was right for 42 of 43 molecules that react on heating, and 18 of 27 that leave whole, which misses. Another 5 of its slowest cases hadn't ended. No rate was checked for a precursor of Mo, Ru or Hf, on a native oxide, or for any precursor on a layer.", "The layer is one packing in a small periodic cell, on an ideal slab, and a missing molecule repeats in every cell. A real layer has a range of gaps, and boundaries and dirt, and can spread aside to make room. A co-reactant can also change it, as by hydrolysing a silane's remaining ligands. So these numbers don't say whether a real film grows. No barrier in a layer has been checked against a measurement.", "Forty cases on layers were searched again, from another seed and with twice the effort. In r²SCAN+rVV10, 76 bound states moved by 0.06 eV on average (5% of the binding), and three were lower by 0.2 to 0.9 eV. 126 reactions' tops moved by 0.15 eV (13% of their mean distance from the gas's level): 12 were lower by 0.2 to 1.3 eV, and 14 higher by 0.2 to 1.0. So the fastest rate at 250 °C moved over a hundredfold on 17 of 75 faces. Both searches share their potentials and their rules for sites, and can miss the same path.", "Outside the rates, energies are electronic ones, extrapolated to no smearing, with no zero-point, thermal or entropy terms and no spin–orbit coupling. They hold for this slab and coverage, and the slab's size wasn't varied for this case.", "These are calculated steps on ideal slabs, and no forecast of whether or where a film grows, even where the methods agree. A rule that we built on such steps called 22 of 50 published cases of selective deposition rightly (44%), where always saying “no selectivity” gets 25."], "on_the_full_layer": {"the_layer_alone": {"room_above_the_roomiest_site_Å": 3.2, "work_function_eV": 3.72, "dipole_e_Å": 1.22}, "binding": {"value": {"quantity": "adsorption energy of the whole precursor, which is negative where it binds", "eV": {"r²SCAN+rVV10": -0.98, "optB88-vdW": -1.05, "rev-vdW-DF2": -0.79}, "agreement": "The slab's 3 methods with dispersion agree on the sign, and span 0.26 eV, or 27% of r²SCAN+rVV10's value."}, "held_by": "hydrogen bonding of its N to an inhibitor's H", "shortest_distances_Å": {"its N to an inhibitor's H": 2.31}, "height_of_its_Si_above_the_undisturbed_layer's_highest_heavy_atom_Å": 1.7, "bader_charge_of_the_bound_molecule_e": -0.01}, "reactions": [{"sort": "scission of its Si–H bond", "equation": "SiH(NMe₂)₃ → Si(NMe₂)₃* + H*"}, {"sort": "an attack at the inhibitor's own N–H", "equation": "[C₆H₅N]H* + SiH(NMe₂)₃ → [C₆H₅N]SiH(NMe₂)₂* + HNMe₂, where the product has changes beyond this equation (1 H parted from the Si)", "outcome": "DFT converged a saddle, which in the learned potential leads from the whole precursor to the products. On the way in between the inhibitors, the potential found no hump that lay above both its own top of the reaction and a level 1.1 eV under the gas.", "doubts": ["Some of these results are doubtful; see the notes after them."], "values": [{"quantity": "energy of the saddle, from the layer and the gas apart", "eV": {"r²SCAN+rVV10": 0.14, "optB88-vdW": 0.3, "rev-vdW-DF2": 0.39}, "agreement": "The slab's 3 methods with dispersion agree on the sign, and span 0.25 eV, or 179% of r²SCAN+rVV10's value."}, {"quantity": "barrier, from the bound precursor to the saddle", "eV": {"r²SCAN+rVV10": 1.12, "optB88-vdW": 1.36, "rev-vdW-DF2": 1.18}, "agreement": "The slab's 3 methods with dispersion span 0.24 eV, or 21% of r²SCAN+rVV10's value."}, {"quantity": "reaction energy with all the products on the surface, from the layer and the gas apart", "eV": {"r²SCAN+rVV10": -2.24, "optB88-vdW": -1.94, "rev-vdW-DF2": -1.89}, "agreement": "The slab's 3 methods with dispersion agree on the sign, and span 0.35 eV, or 16% of r²SCAN+rVV10's value."}, {"quantity": "reaction energy with its last product in the gas, from the layer and the gas apart", "eV": {"r²SCAN+rVV10": -1.78, "optB88-vdW": -1.43, "rev-vdW-DF2": -1.49}, "agreement": "The slab's 3 methods with dispersion agree on the sign, and span 0.35 eV, or 20% of r²SCAN+rVV10's value."}], "states": [{"state": "the reaction's top", "energy_eV": 0.14, "lengths_Å": {"H108–N143": 1.29, "Si140–N101": 1.83, "N101–H108": 1.24, "Si140–N143": 2.08}, "height_of_its_Si_above_the_undisturbed_layer's_highest_heavy_atom_Å": 0.9, "bonded_neighbours_Å": {"N101": "H108 1.24, C102 1.39, Si140 1.83, Ru78 2.16", "H108": "N101 1.24, N143 1.29", "Si140": "H141 1.66, N161 1.74, N152 1.78, N101 1.83, N143 2.08", "N143": "H108 1.29, C142 1.46, C144 1.46, Si140 2.08"}, "bader_charges_e": {"N101": -1.54, "H108": 0.48, "Si140": 3.08, "N143": -1.3}, "work_function_eV": 3.13, "dipole_e_Å": 1.72}, {"state": "the products on the surface", "energy_eV": -2.24, "lengths_Å": {"H108–N143": 1.02, "Si140–N101": 1.75, "N101–H108": 2.39, "Si140–N143": 4.46}, "height_of_its_Si_above_the_undisturbed_layer's_highest_heavy_atom_Å": 0.0, "bonded_neighbours_Å": {"N101": "C102 1.37, Si140 1.75, Ru78 2.17", "H108": "N143 1.02", "Si140": "N161 1.74, N101 1.75, N152 1.82, Ru98 2.36", "N143": "H108 1.02, C144 1.45, C142 1.45"}, "bader_charges_e": {"N101": -1.56, "H108": 0.36, "Si140": 2.48, "N143": -1.06}, "work_function_eV": 3.6, "dipole_e_Å": 1.32}, {"state": "the surface without what leaves", "energy_eV": -1.78, "lengths_Å": {"Si140–N101": 1.75}, "height_of_its_Si_above_the_undisturbed_layer's_highest_heavy_atom_Å": 0.0, "bonded_neighbours_Å": {"N101": "C102 1.36, Si140 1.75, Ru78 2.16", "Si140": "N161 1.75, N101 1.75, N152 1.82, Ru98 2.35"}, "bader_charges_e": {"N101": -1.56, "Si140": 2.48}, "work_function_eV": 3.49, "dipole_e_Å": 1.42}], "notes_on_the_results": {"doubts": ["Bonds that the equation doesn't show have changed in the products on the surface (Si140–H141 parted), and its energy includes that.", "Bonds that the equation doesn't show have changed in the surface without what leaves (Si140–H141 parted), and its energy includes that."]}}], "rates": {"celsius": [150, 250, 350], "gas_pressure_Pa": 10, "log10_collisions_with_a_site_per_second": [4.3, 4.3, 4.2], "the_whole_molecule": {"vibrations": "estimated", "entropy_of_adsorption_J_per_mol_K_at_250_C_and_1_bar": -197, "desorption": {"log10_prefactor_per_second_at_250_C": 18.3, "arrhenius_activation_energy_eV_at_250_C": {"r²SCAN+rVV10": 0.87, "rev-vdW-DF2": 0.68, "optB88-vdW": 0.94}, "log10_rate_constant_per_second": {"r²SCAN+rVV10": [8.0, 10.0, 11.3], "rev-vdW-DF2": [10.2, 11.8, 12.8], "optB88-vdW": [7.1, 9.3, 10.7], "spread": [3.1, 2.5, 2.1]}}, "log10_share_of_sites_taken_if_it_did_not_react": {"r²SCAN+rVV10": [-3.7, -5.7, -7.1], "rev-vdW-DF2": [-5.9, -7.5, -8.6], "optB88-vdW": [-2.8, -5.0, -6.5], "spread": [3.1, 2.5, 2.1]}}, "reactions": [{"equation": "SiH(NMe₂)₃ → Si(NMe₂)₃* + H*"}, {"equation": "[C₆H₅N]H* + SiH(NMe₂)₃ → [C₆H₅N]SiH(NMe₂)₂* + HNMe₂, where the inhibitor's group is in square brackets, and the product has changes beyond this equation (1 H parted from the Si)", "vibrations": "estimated", "over_its_transition_state_from_the_bound_molecule": {"log10_prefactor_per_second_at_250_C": 10.3, "log10_rate_constant_per_second": {"r²SCAN+rVV10": [-1.4, 0.8, 2.4], "rev-vdW-DF2": [-2.1, 0.2, 1.9], "optB88-vdW": [-4.2, -1.4, 0.5], "spread": [2.8, 2.2, 1.9]}}, "log10_rate_per_site_per_second_if_it_were_the_only_reaction": {"r²SCAN+rVV10": [-5.1, -4.9, -4.7], "rev-vdW-DF2": [-8.0, -7.3, -6.7], "optB88-vdW": [-7.0, -6.5, -6.1], "spread": [2.9, 2.4, 2.0]}}]}}, "on_the_layer_with_one_molecule_missing": {"the_layer_alone": {"room_above_the_roomiest_site_Å": 4.9, "work_function_eV": 4.07, "dipole_e_Å": 0.94}, "binding": {"value": {"quantity": "adsorption energy of the whole precursor, which is negative where it binds", "eV": {"r²SCAN+rVV10": -1.41, "optB88-vdW": -1.29, "rev-vdW-DF2": -1.09}, "agreement": "The slab's 3 methods with dispersion agree on the sign, and span 0.32 eV, or 23% of r²SCAN+rVV10's value."}, "held_by": "bonding of its H to the face's Ru", "shortest_distances_Å": {"its H to the face's Ru": 1.79}, "height_of_its_Si_above_the_undisturbed_layer's_highest_heavy_atom_Å": 1.2, "bader_charge_of_the_bound_molecule_e": 0.07}, "reactions": [{"sort": "scission of its Si–H bond", "equation": "SiH(NMe₂)₃ → Si(NMe₂)₃* + H*", "outcome": "The learned potential found no barrier to the change of bonds, and DFT didn't test that.", "values": [{"quantity": "reaction energy with all the products on the surface, from the layer and the gas apart", "eV": {"r²SCAN+rVV10": -3.12, "optB88-vdW": -2.56, "rev-vdW-DF2": -2.62}, "agreement": "The slab's 3 methods with dispersion agree on the sign, and span 0.56 eV, or 18% of r²SCAN+rVV10's value."}], "states": [{"state": "the products on the surface", "energy_eV": -3.12, "lengths_Å": {"Si127–H128": 2.73, "H128–Ru76": 1.81}, "height_of_its_Si_above_the_undisturbed_layer's_highest_heavy_atom_Å": -0.1, "bonded_neighbours_Å": {"Ru76": "H128 1.81, Si127 2.38, 9 Ru at 2.63 to 2.75", "Si127": "N130 1.74, N139 1.84, N148 1.84, Ru76 2.38, Ru85 2.65", "H128": "Ru76 1.81, Ru97 1.85, Ru77 1.99"}, "bader_charges_e": {"Ru76": -0.18, "Si127": 2.3, "H128": -0.28}, "work_function_eV": 3.35, "dipole_e_Å": 1.56}], "positions_Å": {"the products on the surface": "Ru76 12.17 0.80 12.42; Ru77 9.43 0.75 12.30; Ru81 10.73 3.14 12.40; Ru85 13.54 3.16 12.39; Ru97 10.78 -1.55 12.30; Si127 12.27 2.06 14.44; H128 10.90 -0.05 13.38; C129 12.73 -0.34 15.89; N130 12.47 1.08 15.86; C131 12.43 1.67 17.18; H132 13.66 -0.56 16.45; H133 12.84 -0.71 14.87; H134 11.92 -0.89 16.38; H135 12.28 2.75 17.12; H136 13.37 1.49 17.73; H137 11.61 1.26 17.79; C138 9.64 2.01 15.17; N139 10.67 2.94 14.67; C140 10.44 4.21 15.39; H141 9.76 1.01 14.75; H142 8.64 2.38 14.90; H143 9.71 1.93 16.26; H144 9.36 4.40 15.38; H145 10.91 5.05 14.90; H146 10.76 4.14 16.43; C147 14.80 2.82 15.25; N148 13.58 3.35 14.63; C149 13.46 4.73 15.10; H150 14.86 1.75 15.14; H151 14.82 3.06 16.32; H152 15.69 3.28 14.77; H153 14.39 5.26 14.89; H154 12.68 5.28 14.57; H155 13.27 4.77 16.18"}}, {"sort": "the reaction of a pose as DFT relaxed it", "equation": "SiH(NMe₂)₃ → its products* (Si–H parted)", "outcome": "A pose that the learned potential had reached from the gas, with springs keeping the precursor whole, reacted as DFT relaxed it. No barrier before that pose was searched for.", "values": [{"quantity": "reaction energy with all the products on the surface, from the layer and the gas apart", "eV": {"r²SCAN+rVV10": -3.15, "optB88-vdW": -2.6, "rev-vdW-DF2": -2.64}, "agreement": "The slab's 3 methods with dispersion agree on the sign, and span 0.55 eV, or 17% of r²SCAN+rVV10's value."}], "states": [{"state": "the products on the surface", "energy_eV": -3.15, "height_of_its_Si_above_the_undisturbed_layer's_highest_heavy_atom_Å": -0.1, "bonded_neighbours_Å": {"Si127": "N130 1.74, N139 1.84, N148 1.84, Ru85 2.38, Ru76 2.65"}, "bader_charges_e": {"Si127": 2.31}, "work_function_eV": 3.36, "dipole_e_Å": 1.55}]}], "not_searched": ["No further reaction was searched, since in the learned potential the precursor reacts freely with the face itself."], "rates": {"celsius": [150, 250, 350], "gas_pressure_Pa": 10, "log10_collisions_with_a_site_per_second": [4.3, 4.3, 4.2], "the_whole_molecule": {"vibrations": "estimated", "entropy_of_adsorption_J_per_mol_K_at_250_C_and_1_bar": -204, "desorption": {"log10_prefactor_per_second_at_250_C": 18.7, "arrhenius_activation_energy_eV_at_250_C": {"r²SCAN+rVV10": 1.32, "rev-vdW-DF2": 1.0, "optB88-vdW": 1.19}, "log10_rate_constant_per_second": {"r²SCAN+rVV10": [2.9, 6.0, 8.0], "rev-vdW-DF2": [6.7, 9.0, 10.6], "optB88-vdW": [4.4, 7.2, 9.0], "spread": [3.8, 3.0, 2.6]}}, "log10_share_of_sites_taken_if_it_did_not_react": {"r²SCAN+rVV10": [0.0, -1.7, -3.8], "rev-vdW-DF2": [-2.4, -4.8, -6.4], "optB88-vdW": [-0.4, -2.9, -4.8], "spread": [2.4, 3.1, 2.6]}}, "reactions": [{"equation": "SiH(NMe₂)₃ → Si(NMe₂)₃* + H*", "note": "No barrier was found on the path to its product, so its rate is an upper limit.", "vibrations": "estimated", "log10_chance_that_a_colliding_molecule_reacts_before_it_leaves": {"r²SCAN+rVV10": [0.0, 0.0, 0.0], "rev-vdW-DF2": [0.0, 0.0, 0.0], "optB88-vdW": [0.0, 0.0, 0.0], "spread": [0.0, 0.0, 0.0]}, "log10_rate_per_site_per_second_if_it_were_the_only_reaction": {"r²SCAN+rVV10": [4.3, 4.3, 4.2], "rev-vdW-DF2": [4.3, 4.3, 4.2], "optB88-vdW": [4.3, 4.3, 4.2], "spread": [0.0, 0.0, 0.0]}}, {"equation": "SiH(NMe₂)₃ → its products* (Si–H parted)", "note": "No barrier was found on the path to its product, so its rate is an upper limit.", "vibrations": "estimated", "log10_rate_per_site_per_second_if_it_were_the_only_reaction": {"r²SCAN+rVV10": [4.3, 4.3, 4.2], "rev-vdW-DF2": [4.3, 4.3, 3.9], "optB88-vdW": [4.3, 4.3, 3.7], "spread": [0.0, 0.0, 0.5]}}]}}, "run_times": ["annealing of the layer with the learned potential PET-MAD and D3(BJ), 2 runs (126 to 139 atoms): 431 to 497 s each on 16 vCPUs (AMD EPYC).", "search for the precursor's poses on the layer with the learned potential PET-MAD and D3(BJ), 2 runs (155 to 168 atoms): 943 to 1,239 s each on 16 vCPUs (AMD EPYC).", "search for the precursor's reaction in the layer with the learned potential PET-MAD and D3(BJ), 3 runs (155 to 168 atoms): 2,425 to 2,943 s each on 16 vCPUs (AMD EPYC, Intel Xeon).", "r²SCAN+rVV10 relaxation of a molecule in the DFT code, with the learned potential PET-MAD choosing the steps, 2 runs (10 to 29 atoms): 28 to 29 s each on 8 vCPUs (AMD EPYC).", "r²SCAN+rVV10 single point of a molecule in the DFT code, with a search for lower electronic states, 2 runs (10 to 29 atoms): 24 to 38 s each on 8 vCPUs (AMD EPYC).", "r²SCAN+rVV10 relaxation, with the learned potential PET-MAD choosing the steps, 11 runs (126 to 168 atoms): 83 to 1,348 s each on 16 vCPUs (AMD EPYC, Intel Xeon).", "anneals by molecular dynamics, and relaxations with a learned potential, and not DFT, 5 runs (155 to 168 atoms): 143 to 212 s each on one shared H100.", "r²SCAN+rVV10 single point, with a search for lower electronic states, 11 runs (126 to 168 atoms): 1,627 to 5,882 s each on 16 vCPUs (AMD EPYC, Intel Xeon).", "r²SCAN+rVV10 search for a saddle in the DFT code, with the learned potential PET-MAD choosing the steps, 2 runs (168 atoms): 465 to 1,531 s each on 16 vCPUs (AMD EPYC).", "rev-vdW-DF2 single point, with a search for lower electronic states, 11 runs (126 to 168 atoms): 637 to 3,305 s each on 16 vCPUs (AMD EPYC, Intel Xeon).", "optB88-vdW single point, with a search for lower electronic states, 11 runs (126 to 168 atoms): 577 to 2,714 s each on 16 vCPUs (AMD EPYC, Intel Xeon).", "rev-vdW-DF2 single point of a molecule in the DFT code, with a search for lower electronic states, 2 runs (10 to 29 atoms): 25 to 69 s each on 8 vCPUs (Intel Xeon).", "optB88-vdW single point of a molecule in the DFT code, with a search for lower electronic states, 2 runs (10 to 29 atoms): 25 to 75 s each on 8 vCPUs (Intel Xeon)."]}